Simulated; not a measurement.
{"formula": "NdScO3", "space_group": "Pnma", "property": "relaxed structure and ground state", "method": {"name": "revPBE+D3", "program": "our DFT code", "in_general": "The crystal is relaxed with density functional theory in our DFT code, a plane-wave PAW code, using revPBE+D3, with spin. That is revPBE, a GGA functional, with the D3(BJ) correction for dispersion forces. DFT starts from a learned potential's guess (PET-MAD or PET-OMat) where that lies near the starting structure, and from the starting structure too where the guess goes far. A few collinear magnetic orders are tried wherever a moment survives, and the relaxation keeps the starting symmetry unless such an order lowers it. All this is at 0 K, for perfectly ordered crystals, without zero-point energy, spin–orbit coupling or a Hubbard U.", "caveats": ["Holding 4f in the core can leave false steps in formation energy against La and Lu, which keep it in the valence. We haven't measured them in revPBE+D3. A frozen 4f shell overstates the lanthanides' contraction. In our r²SCAN tests against measured cells, insulators' volumes were typically 2% too large with Pr or Nd and 1 to 2% too small with Dy to Tm, against 0.5% too large with Y, La or Lu.", "Our PAW files hold the 4f electrons of Nd in the core, as those of a trivalent ion, so its 4f moments and levels are left out unless a method treats that shell by name."]}, "notes": ["Nd is calculated as trivalent, with its 4f electrons held in the core, so their moment and levels are left out. Its PAW file is pslibrary's, regenerated by Quantum ESPRESSO 7.5's atomic code with an added f projector that was set by agreement with VASP.", "Holding 4f in the core can leave false steps in formation energy against La and Lu, which keep it in the valence. We haven't measured them in revPBE+D3. A frozen 4f shell overstates the lanthanides' contraction. In our r²SCAN tests against measured cells, insulators' volumes were typically 2% too large with Pr or Nd and 1 to 2% too small with Dy to Tm, against 0.5% too large with Y, La or Lu."], "structure": {"cell": {"a": 5.799, "b": 8.018, "c": 5.573}, "sites": [["Nd", "4c", 0.0565, 0.25, 0.4845], ["Sc", "4a", 0, 0, 0], ["O", "4c", 0.46, 0.25, 0.6094], ["O", "8d", 0.1994, 0.5575, 0.6979]], "relaxed_in": "revPBE+D3", "starting_structure": "a measured one from the Crystallography Open Database", "before_relaxation": {"space_group": "Pnma", "cell": {"a": 5.777, "b": 8.007, "c": 5.581}, "sites": [["Nd", "4c", 0.0526, 0.25, 0.4872], ["Sc", "4a", 0, 0, 0], ["O", "4c", 0.4573, 0.25, 0.6056], ["O", "8d", 0.1961, 0.5573, 0.6983]]}}, "values": {"volume_Å3_per_atom": 12.96, "density_g_per_cm3": 6.08, "formation_energy_eV_per_atom": -3.484, "band_gap_eV": 4.42, "least_direct_gap_eV": 4.42, "magnetic_order_without_4f_moments": "none"}, "measured": ["Measured at an unlisted temperature: a = 5.777 Å, b = 8.007 Å and c = 5.581 Å (Liferovich and Mitchell, Journal of Solid State Chemistry 177, 2188, 2004; COD 1532827). The relaxed volume is 0.4% larger. In the measured cell, the relaxed fractional coordinates put every atom within 0.03 Å of its measured place."], "notes_on_the_results": {"notes": ["Relaxed NdScO₃: space group Pnma, 20 atoms in the primitive cell, 12.96 Å³ per atom, 6.08 g/cm³", "Neighbours: Nd has 8 O at 2.33 to 2.86 Å [1 more O at 3.36 Å]. Sc has 6 O (2 at 2.09 and 4 at 2.11 Å) [ScO₆ octahedron]. O1 has 2 Sc at 2.11 Å (144° apart) and 2 Nd at 2.33 and 2.44 Å. O2 has 2 Sc at 2.09 and 2.11 Å (146° apart) and 3 Nd (1 at 2.37, 1 at 2.63 and 1 at 2.86 Å). The shortest Nd–Sc distance is 3.26 Å and Nd–Nd 3.90 Å.", "Formation energy: −3.484 eV per atom, from double hcp Nd (space group P6_3/mmc), hcp Sc (space group P6_3/mmc) and O₂ molecules.", "Magnetism: no moments survive from a start with parallel spins. Nd's 4f moment is left out, since its 4f electrons are held in the core.", "Band gap (revPBE+D3): 4.42 eV, direct, at Γ."]}, "run_times": {"this_calculation": ["The learned potential PET-OMat, first guess at the structure, which DFT may not use (20 atoms): 8 s on 4 vCPUs (AMD EPYC).", "Our DFT code, revPBE+D3 single point, 2 runs (20 atoms): 16 s (150 k-points) and 29 s (36 k-points, spin-polarised) on 4 vCPUs.", "Our DFT code, revPBE+D3 relaxation (20 atoms, 36 k-points, 6 steps): 43 s on 4 vCPUs (Intel Xeon).", "Our DFT code, revPBE+D3 single point with band energies (20 atoms, 36 k-points, bands at 72 k-points): 4 s on 16 vCPUs (AMD EPYC).", "Our DFT code, revPBE+D3 single point with band energies (20 atoms, 36 k-points, bands at 4 k-points): 12 s on 4 vCPUs (Intel Xeon).", "s-dftd3, D3 dispersion energies at several volumes (20 atoms): 1 s on 4 vCPUs (AMD EPYC).", "Together these used 8.3 vCPU-minutes."]}}